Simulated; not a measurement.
{"formula": "C18H30N4O8S2", "space_group": "P-1", "property": "electric field gradients and quadrupole couplings", "method": {"name": "r²SCAN+rVV10", "program": "dft", "known_error": "In our tests on 74 crystals, 83 quadrupole couplings of various elements lay typically 10% from the measured ones, and within 25% four times in five, though small ones can be far off."}, "notes": ["The gradients are for atoms at rest. Vzz is the tensor's principal value of largest size. A coupling is the size of eQVzz/h, for the isotope's tabulated quadrupole moment Q (Stone, IAEA, INDC(NDS)-0833, 2021). A site's number counts its element's sites in the structure's order.", "Our tests had no ²H, and no ¹⁴N in a molecule. Where water or a CH₃, NH₃ or NH₄ group turns, a measured coupling is an average, and can be far smaller.", "The remaining notes are on the crystal's structure and ground state.", "In a crystal of molecules, the gap in r²SCAN+rVV10 was typically 35 to 45% narrower than by G₀W₀ in our tests."], "caution": "Some of these results are doubtful; see the notes after them.", "values": {"sites": {"C1": {"Vzz_1e21_V_per_m2": 2.99, "asymmetry": 0.2}, "C2": {"Vzz_1e21_V_per_m2": 2.21, "asymmetry": 0.06}, "C3": {"Vzz_1e21_V_per_m2": 3.52, "asymmetry": 0.28}, "C4": {"Vzz_1e21_V_per_m2": 1.08, "asymmetry": 0.72}, "C5": {"Vzz_1e21_V_per_m2": 3.14, "asymmetry": 0.96}, "C6": {"Vzz_1e21_V_per_m2": -3.6, "asymmetry": 0.52}, "C7": {"Vzz_1e21_V_per_m2": 2.06, "asymmetry": 0.78}, "C8": {"Vzz_1e21_V_per_m2": 0.82, "asymmetry": 0.57}, "C9": {"Vzz_1e21_V_per_m2": 2.2, "asymmetry": 0.16}, "H1": {"Vzz_1e21_V_per_m2": 2.79, "asymmetry": 0.06, "isotope": "2H", "quadrupole_coupling_size_MHz": 0.193, "highest_NQR_line_MHz": 0.148}, "H2": {"Vzz_1e21_V_per_m2": 2.87, "asymmetry": 0.2, "isotope": "2H", "quadrupole_coupling_size_MHz": 0.198, "highest_NQR_line_MHz": 0.159}, "H3": {"Vzz_1e21_V_per_m2": 2.83, "asymmetry": 0.02, "isotope": "2H", "quadrupole_coupling_size_MHz": 0.196, "highest_NQR_line_MHz": 0.148}, "H4": {"Vzz_1e21_V_per_m2": 2.82, "asymmetry": 0.05, "isotope": "2H", "quadrupole_coupling_size_MHz": 0.195, "highest_NQR_line_MHz": 0.149}, "H5": {"Vzz_1e21_V_per_m2": 2.82, "asymmetry": 0.03, "isotope": "2H", "quadrupole_coupling_size_MHz": 0.195, "highest_NQR_line_MHz": 0.147}, "H6": {"Vzz_1e21_V_per_m2": 2.78, "asymmetry": 0.03, "isotope": "2H", "quadrupole_coupling_size_MHz": 0.192, "highest_NQR_line_MHz": 0.146}, "H7": {"Vzz_1e21_V_per_m2": 2.77, "asymmetry": 0.03, "isotope": "2H", "quadrupole_coupling_size_MHz": 0.191, "highest_NQR_line_MHz": 0.145}, "H8": {"Vzz_1e21_V_per_m2": 2.56, "asymmetry": 0.03, "isotope": "2H", "quadrupole_coupling_size_MHz": 0.177, "highest_NQR_line_MHz": 0.134}, "H9": {"Vzz_1e21_V_per_m2": 2.71, "asymmetry": 0.09, "isotope": "2H", "quadrupole_coupling_size_MHz": 0.187, "highest_NQR_line_MHz": 0.145}, "H10": {"Vzz_1e21_V_per_m2": 2.71, "asymmetry": 0.02, "isotope": "2H", "quadrupole_coupling_size_MHz": 0.187, "highest_NQR_line_MHz": 0.142}, "H11": {"Vzz_1e21_V_per_m2": 2.58, "asymmetry": 0.1, "isotope": "2H", "quadrupole_coupling_size_MHz": 0.178, "highest_NQR_line_MHz": 0.138}, "H12": {"Vzz_1e21_V_per_m2": 2.79, "asymmetry": 0.03, "isotope": "2H", "quadrupole_coupling_size_MHz": 0.193, "highest_NQR_line_MHz": 0.146}, "H13": {"Vzz_1e21_V_per_m2": 2.84, "asymmetry": 0.05, "isotope": "2H", "quadrupole_coupling_size_MHz": 0.196, "highest_NQR_line_MHz": 0.149}, "H14": {"Vzz_1e21_V_per_m2": 2.5, "asymmetry": 0.2, "isotope": "2H", "quadrupole_coupling_size_MHz": 0.172, "highest_NQR_line_MHz": 0.138}, "H15": {"Vzz_1e21_V_per_m2": 2.65, "asymmetry": 0.03, "isotope": "2H", "quadrupole_coupling_size_MHz": 0.183, "highest_NQR_line_MHz": 0.139}, "O1": {"Vzz_1e21_V_per_m2": 15.8, "asymmetry": 0.99, "isotope": "17O", "quadrupole_coupling_size_MHz": 9.75, "highest_NQR_line_MHz": 2.59}, "O2": {"Vzz_1e21_V_per_m2": -13.8, "asymmetry": 0.45, "isotope": "17O", "quadrupole_coupling_size_MHz": 8.54, "highest_NQR_line_MHz": 2.47}, "O3": {"Vzz_1e21_V_per_m2": 16.6, "asymmetry": 0.09, "isotope": "17O", "quadrupole_coupling_size_MHz": 10.3, "highest_NQR_line_MHz": 3.07}, "O4": {"Vzz_1e21_V_per_m2": -13.5, "asymmetry": 0.54, "isotope": "17O", "quadrupole_coupling_size_MHz": 8.34, "highest_NQR_line_MHz": 2.38}, "N1": {"Vzz_1e21_V_per_m2": -7.11, "asymmetry": 0.06, "Vzz_axis": "at 86° to its shortest bond (to C)", "isotope": "14N", "quadrupole_coupling_size_MHz": 3.51, "highest_NQR_line_MHz": 2.69}, "N2": {"Vzz_1e21_V_per_m2": -5.58, "asymmetry": 0.6, "Vzz_axis": "at 89° to the line to its nearest atom, an H", "isotope": "14N", "quadrupole_coupling_size_MHz": 2.76, "highest_NQR_line_MHz": 2.48}, "S": {"Vzz_1e21_V_per_m2": -20.2, "asymmetry": 0.36, "isotope": "33S", "quadrupole_coupling_size_MHz": 33.9, "highest_NQR_line_MHz": 17.3}}}, "structure": {"cell": {"a": 5.159, "b": 9.031, "c": 12.44, "alpha": 101.04, "beta": 91.8, "gamma": 103.68}, "sites": [["C", "2i", 0.038, 0.477, 0.4417], ["C", "2i", 0.0552, 0.0584, 0.757], ["C", "2i", 0.0755, 0.4354, 0.6348], ["C", "2i", 0.1089, 0.6777, 0.9136], ["C", "2i", 0.1452, 0.3904, 0.0503], ["C", "2i", 0.1739, 0.6118, 0.8144], ["C", "2i", 0.2371, 0.5878, 0.2221], ["C", "2i", 0.2827, 0.8215, 0.9835], ["C", "2i", 0.3526, 0.0556, 0.4007], ["H", "2i", 0.0055, 0.6894, 0.392], ["H", "2i", 0.05, 0.2795, 0.3479], ["H", "2i", 0.0507, 0.1771, 0.7527], ["H", "2i", 0.1409, 0.0591, 0.8382], ["H", "2i", 0.1698, 0.0108, 0.6929], ["H", "2i", 0.1814, 0.9166, 0.9929], ["H", "2i", 0.198, 0.092, 0.4496], ["H", "2i", 0.258, 0.5093, 0.4425], ["H", "2i", 0.2933, 0.462, 0.6352], ["H", "2i", 0.3606, 0.9367, 0.4032], ["H", "2i", 0.3618, 0.6579, 0.7818], ["H", "2i", 0.3291, 0.8055, 0.0661], ["H", "2i", 0.4701, 0.8572, 0.9467], ["H", "2i", 0.4791, 0.5747, 0.0941], ["H", "2i", 0.4532, 0.8628, 0.5735], ["O", "2i", 0.0621, 0.6854, 0.5939], ["O", "2i", 0.2283, 0.3393, 0.9618], ["O", "2i", 0.2554, 0.2248, 0.2591], ["O", "2i", 0.389, 0.702, 0.2814], ["N", "2i", -0.0096, 0.5163, 0.2526], ["N", "2i", 0.2984, 0.5217, 0.1206], ["S", "2i", 0.2802, 0.0608, 0.26]], "relaxed_in": "r²SCAN+rVV10", "starting_structure": "a measured one from the Crystallography Open Database"}, "ground_state": {"method": "r²SCAN+rVV10", "program": "dft", "energy_above_hull_meV_per_atom": 170, "magnetic_order": "none"}, "notes_on_the_results": {"notes": ["By Löwdin's projections, N1's p orbital along the axis of Vzz holds 1.53 electrons, and the two across it 1.19 each on average; N2's p orbital along the axis of Vzz holds 1.54 electrons, and the two across it 1.26 each on average. These counts move charge from anions to cations, so they compare only between sites with like neighbours, and to about 0.03 electron. In our tests such counts followed large changes of a gradient, but not always those of about 10%.", "Where the asymmetry is near 1, Vzz's sign and axis say little."]}, "run_times": {"this_property": ["r²SCAN+rVV10 single point with electric field gradients (62 atoms, 84 k-points): 35 s on 16 vCPUs (Intel Xeon).", "r²SCAN+rVV10 single point (62 atoms, 84 k-points): 41 s on 16 vCPUs (Intel Xeon).", "Together these used 20 vCPU-minutes."]}}